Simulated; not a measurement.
{"formula": "Ca3Pd2Au9", "space_group": "Immm", "property": "electric field gradients and quadrupole couplings", "method": {"name": "r²SCAN", "program": "our DFT code", "known_error": "These runs use's own PAW data, which differ from the ground state's."}, "notes": ["The gradients are for atoms at rest. Vzz is the tensor's principal value of largest size. A coupling is the size of eQVzz/h, for the isotope's tabulated quadrupole moment Q (Stone, IAEA, INDC(NDS)-0833, 2021). A site's number counts its element's sites in the structure's order.", "Spin–orbit coupling is left out, which can move the gradients at and beside Au. In our tests it moved some heavy elements' by next to nothing, and Bi's in Bi₂Se₃ by over half."], "caution": "Some of these results are doubtful; see the notes after them.", "structure": {"cell": {"a": 4.502, "b": 10.178, "c": 12.473}, "sites": [["Ca", "2a", 0, 0, 0], ["Ca", "4i", 0, 0, 0.3023], ["Pd", "4h", 0, 0.1658, 0.5], ["Au", "2d", 0.5, 0, 0.5], ["Au", "8l", 0, 0.2756, 0.1238], ["Au", "8l", 0, 0.3689, 0.3405]], "relaxed_in": "r²SCAN", "starting_structure": "a calculated one from the Alexandria database"}, "values": {"sites": {"Ca1": {"Vzz_1e21_V_per_m2": 0.42, "asymmetry": 0.29, "isotope": "43Ca", "quadrupole_coupling_size_MHz": 0.412, "highest_NQR_line_MHz": 0.087}, "Ca2": {"Vzz_1e21_V_per_m2": -1.04, "asymmetry": 0.4, "isotope": "43Ca", "quadrupole_coupling_size_MHz": 1.03, "highest_NQR_line_MHz": 0.217}, "Pd": {"Vzz_1e21_V_per_m2": -3.06, "asymmetry": 0.81, "isotope": "105Pd", "quadrupole_coupling_size_MHz": 48.8, "highest_NQR_line_MHz": 13.3}, "Au1": {"Vzz_1e21_V_per_m2": 19.9, "asymmetry": 0.56, "Vzz_axis": "along c", "isotope": "197Au", "quadrupole_coupling_size_MHz": 263, "highest_NQR_line_MHz": 138}, "Au2": {"Vzz_1e21_V_per_m2": 15.6, "asymmetry": 0.0, "Vzz_axis": "at 70° to its shortest bond (to Au)", "isotope": "197Au", "quadrupole_coupling_size_MHz": 207, "highest_NQR_line_MHz": 103}, "Au3": {"Vzz_1e21_V_per_m2": -18.0, "asymmetry": 0.64, "Vzz_axis": "along b (towards a neighbouring Au)", "isotope": "197Au", "quadrupole_coupling_size_MHz": 238, "highest_NQR_line_MHz": 127}}}, "ground_state": {"method": "r²SCAN", "program": "our DFT code", "energy_above_hull_meV_per_atom": 26, "magnetic_order": "none"}, "notes_on_the_results": {"notes": ["By Löwdin's projections in our DFT code, Au1's d orbitals hold 9.72 electrons, and dxy + dx²−y² − (dxz + dyz)/2 − dz² is −0.02, with z along the axis of Vzz; Au2's d orbitals hold 9.75 electrons, and dxy + dx²−y² − (dxz + dyz)/2 − dz² is −0.02, with z along the axis of Vzz; Au3's d orbitals hold 9.74 electrons, and dxy + dx²−y² − (dxz + dyz)/2 − dz² is +0.01, with z along the axis of Vzz. These counts move charge from anions to cations, so they compare only between sites with like neighbours, and to about 0.03 electron. A positive imbalance makes Vzz more positive, but uneven p orbitals, which aren't counted, often outweigh it.", "The gradient at Pd is what is left of large parts that cancel. In our repeats of gradients over 0.3 × 10²¹ V/m² that passed our other checks, our DFT code's and VASP's sizes differed by over a quarter at 3 of 36 sites of Pd.", "The gradient at Au1, Au2 and Au3 is less sure than the known error says. Those of linear gold(I) were 11 to 38% too small, and those of square-planar gold(III) up to 1.9 mm/s off, most of all where the measured one is near zero.", "At Ca1, Ca2 and Pd, a coarser mesh of k-points may change the gradient by up to a quarter, or by 0.04 × 10²¹ V/m² where it is small.", "Where the asymmetry is near 1, Vzz's sign and axis say little."]}, "run_times": {"this_property": ["Our DFT code, r²SCAN single point with electric field gradients (14 atoms, 675 k-points): 4.4 min on 4 vCPUs (Intel Xeon).", "Our DFT code, r²SCAN single point with electric field gradients on a coarser k-mesh as a check (14 atoms, 324 k-points): 75 s on 4 vCPUs (Intel Xeon).", "Our DFT code, r²SCAN single point (14 atoms, 324 k-points): 32 s on 16 vCPUs (Intel Xeon).", "Together these used 31 vCPU-minutes."]}}